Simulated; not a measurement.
{"material": "amorphous SiO₂/largely crystalline HfO₂ with an oxide layer of 75% La and 25% Sm", "family": "dipole layers between amorphous silica and largely crystalline hafnia", "design": {"dopant": "La", "codopant": "Sm", "share": 25}, "added_cations_1e14_per_cm2": {"La": 5.44, "Sm": 1.81}, "method": "Learned potentials made this structure. NEP89 quenched the two films, and PET-MAD relaxed them, and then, with every mass set to 25 u, melted the middle of the stack at 5000 K, held it at 3200 K for 4.5 ps, cooled it to 1400 K in 9 ps and then to 100 K, and relaxed it. r²SCAN in our DFT code at 500 eV (PAW, Γ point, dipole correction) then relaxed it for up to 12 steps, towards 0.12 eV/Å. Atoms tagged 0 stayed where the potentials put them, and those tagged 2 moved as one body. The undoped stacks' and crystalline oxides' values were calculated beforehand in our DFT code, with the same PAW files. A threshold shift is the vacuum step of a blank, which is the same stack with a layer of HfO₂, less this stack's. The learned potential is poor for open 4f shells, so it melted Y in place of Sm, and only the DFT relaxation tells the two apart. There Sm is trivalent, with its 4f electrons held in the core, so their levels are left out of the gap.", "check_against_measurements": "This method missed its check: for six elements, differences between mean shifts were 0.32 V off, where 0.25 was allowed and predicting no change gives 0.44. That supports a large change's direction, and not its size. The other quantities are unchecked. No measured shift was compared for Sm.", "limits": "There is no silicon channel, gate metal or fixed charge, and the layer was put at the interface by hand. The potentials have no explicit long-range electrostatics. PET-MAD's energies favour large dipoles more than r²SCAN's do, so it probably exaggerates differences between layers. The slab's free faces can set its gap. The melt's height is fixed by an assumed volume for each oxide, which the added thickness mostly repeats.", "note": "This is one small glass. Its step scatters from glass to glass by 0.6 to 1.2 V, depending on the layer, so only the mean of many is a prediction. A state's shares are as our DFT code divides it among the atoms, and another division would give other shares.", "caution": "Some of these results are doubtful; see the notes after them.", "zero_of_the_shifts": "The blank only adds HfO₂ to HfO₂, which should shift nothing, yet its vacuum step lies 0.26 ± 0.05 V from that of the stack with no layer, for an unknown cause. So the zero of these shifts is unsure by about that much, and those from the blank were mostly more negative than the measured ones.", "threshold_shift_of_all_cells_V": {"mean": -0.629, "standard_error": 0.072, "cells": 127, "mean_from_the_stack_with_no_layer": -0.373}, "r2SCAN": {"vacuum_step_hafnia_less_silica_eV": -0.485, "slab_gap_eV": 4.154, "highest_filled_state_shares": {"O": 0.94, "Si": 0.04, "Hf": 0.0, "Sm": 0.0, "La": 0.02}, "lowest_empty_state_shares": {"O": 0.44, "Si": 0.08, "Hf": 0.01, "Sm": 0.01, "La": 0.46}, "threshold_shift_V": -0.81, "largest_force_left_eV_per_angstrom": 0.1, "dopants": {"La": {"effective_coordination_number": 5.19, "oxygen_bond_angstrom": 2.428, "share_of_its_oxygens_on_Si": 0.63, "share_of_its_oxygens_on_Hf": 0.48}, "Sm": {"effective_coordination_number": 5.1, "oxygen_bond_angstrom": 2.318, "share_of_its_oxygens_on_Si": 0.33, "share_of_its_oxygens_on_Hf": 0.67}}, "Si_O_Si_bridges": 39, "oxygens_on_one_Si": 18, "O_O_bonds": 0}, "structure_from_the_learned_potentials": {"cell_angstrom": [10.5, 10.5, 30.0], "elements": "O O Si O O O O Si O O O Si O O O Si O Si Si O O O O O O O Si O Si Si O O O Si O O Si O Si O Si O O O O Si O O Si O Si O O O O Si O O Si O O Si Si O O Si Si O Si Si O O O O Hf O O O O O O O O O Hf Hf O Hf Hf O O Hf O Hf O O O Hf O Hf Hf O O O O O O Hf Hf O O O Hf Hf O O Hf O Hf O O Hf O O O Hf O O O O Hf Hf O Hf O O O Hf O O O O Hf Hf O O Sm La Sm O O O La La La O O O O O La O La O", "tags": "10001001100001100100101100100110101011111001100111110011100001001111001122121112221222121112211211212121222122111212121122221221111222112111212111111111111111111111", "positions_angstrom": [[5.821, 8.029, 10.102], [10.329, 9.98, 5.705], [3.38, 1.358, 6.408], [6.757, 5.049, 8.602], [0.904, 9.437, 10.157], [6.169, 8.656, 5.905], [4.841, 9.188, 8.087], [0.925, 9.796, 11.747], [7.937, 6.36, 16.839], [3.032, 5.545, 5.48], [8.821, 7.913, 5.781], [7.364, 7.682, 6.449], [7.902, 3.769, 6.633], [7.193, 9.931, 11.586], [2.521, 3.015, 10.192], [0.332, 0.782, 6.524], [10.494, 8.426, 7.814], [3.73, 2.311, 9.468], [10.331, 9.633, 8.903], [9.469, 2.91, 8.629], [8.766, 4.296, 10.618], [4.723, 3.605, 9.23], [5.106, 5.708, 10.725], [6.424, 3.654, 11.115], [10.488, 4.592, 6.925], [1.016, 7.548, 5.515], [10.11, 3.606, 9.988], [3.54, 8.05, 6.143], [9.413, 3.357, 7.069], [4.983, 7.286, 11.263], [2.556, 4.448, 13.07], [0.295, 0.471, 8.127], [2.018, 2.982, 15.047], [10.304, 8.426, 6.183], [3.424, 7.378, 11.526], [1.853, 0.997, 6.088], [7.757, 0.136, 10.268], [7.233, 9.513, 14.07], [3.83, 0.844, 12.081], [7.638, 4.758, 14.879], [3.28, 3.401, 14.045], [9.912, 2.078, 6.201], [6.963, 6.157, 6.145], [5.791, 7.814, 12.6], [0.675, 4.803, 9.4], [3.625, 4.202, 6.246], [1.872, 6.428, 7.646], [10.168, 0.166, 12.33], [6.269, 8.807, 8.795], [8.227, 2.765, 12.85], [5.859, 4.526, 9.872], [8.006, 1.692, 10.477], [3.558, 1.579, 8.015], [3.666, 2.724, 5.557], [0.204, 2.877, 11.268], [7.919, 3.087, 11.323], [2.369, 0.102, 12.101], [4.324, 0.111, 5.941], [2.386, 6.914, 6.162], [5.187, 4.408, 6.614], [7.48, 7.823, 8.048], [6.294, 9.371, 12.81], [4.714, 9.126, 6.486], [2.556, 3.998, 7.47], [6.738, 10.334, 9.055], [8.754, 5.735, 15.546], [4.753, 9.89, 16.896], [4.338, 1.232, 10.594], [6.7, 4.818, 6.991], [1.29, 4.928, 7.882], [9.281, 7.046, 14.732], [8.991, 9.753, 9.735], [6.419, 5.67, 24.455], [1.169, 8.424, 22.695], [1.73, 1.017, 16.684], [1.161, 5.696, 22.504], [2.785, 1.535, 20.231], [9.945, 4.539, 20.8], [0.024, 1.822, 20.223], [4.673, 8.426, 22.683], [4.672, 0.451, 22.498], [6.419, 0.42, 24.451], [8.283, 4.362, 18.825], [2.917, 5.671, 24.449], [9.922, 9.544, 22.992], [8.167, 1.707, 24.088], [5.151, 2.009, 19.571], [8.168, 6.956, 24.085], [1.112, 0.186, 20.276], [2.863, 9.604, 20.876], [0.255, 2.462, 17.143], [4.669, 1.709, 24.082], [4.668, 3.174, 22.693], [6.632, 3.143, 18.798], [1.209, 10.432, 18.256], [9.919, 8.109, 24.52], [4.422, 9.908, 18.476], [8.082, 8.816, 20.252], [6.417, 8.111, 24.507], [4.938, 5.904, 20.369], [4.669, 6.961, 24.077], [9.376, 9.654, 16.12], [6.417, 2.861, 24.516], [6.476, 4.382, 20.809], [1.165, 3.172, 22.692], [9.916, 5.667, 24.455], [8.175, 8.421, 22.695], [8.097, 0.427, 16.943], [9.914, 4.291, 22.985], [9.916, 2.859, 24.513], [6.328, 9.741, 20.827], [1.077, 0.348, 14.898], [8.189, 5.581, 20.417], [2.915, 4.292, 22.985], [8.528, 1.592, 15.355], [2.922, 8.11, 24.506], [4.515, 0.158, 20.316], [9.922, 0.418, 24.464], [1.461, 4.205, 16.692], [9.29, 7.137, 19.86], [2.916, 2.86, 24.512], [2.922, 9.543, 22.981], [8.174, 0.445, 22.507], [4.67, 5.696, 22.5], [4.599, 3.973, 14.77], [1.167, 1.707, 24.084], [2.923, 0.419, 24.449], [8.205, 1.811, 18.472], [4.983, 4.596, 18.741], [8.181, 9.384, 18.426], [9.934, 3.07, 18.943], [6.419, 4.292, 22.987], [8.165, 3.168, 22.692], [1.166, 6.958, 24.084], [9.915, 9.581, 20.837], [4.525, 8.303, 16.438], [8.166, 5.695, 22.503], [3.378, 3.159, 19.311], [3.085, 4.634, 20.756], [3.789, 7.049, 19.329], [1.164, 0.449, 22.503], [1.202, 4.291, 18.746], [6.425, 9.544, 22.982], [2.865, 7.445, 17.542], [6.682, 7.026, 20.28], [3.795, 2.071, 13.167], [9.415, 9.087, 14.056], [9.861, 7.85, 17.394], [1.176, 5.926, 20.276], [2.949, 5.624, 16.752], [6.158, 0.138, 16.555], [0.911, 8.551, 12.799], [2.547, 5.155, 11.049], [2.662, 9.042, 14.359], [6.662, 2.555, 14.606], [1.632, 8.16, 16.094], [1.222, 7.292, 18.636], [4.872, 10.268, 12.807], [10.207, 5.048, 16.088], [3.544, 0.157, 16.084], [10.432, 2.121, 13.56], [6.327, 3.288, 16.887], [5.68, 5.446, 16.394], [2.848, 2.675, 17.469]]}, "structure_after_r2SCAN": {"cell_angstrom": [10.5, 10.5, 30.0], "elements": "O O Si O O O O Si O O O Si O O O Si O Si Si O O O O O O O Si O Si Si O O O Si O O Si O Si O Si O O O O Si O O Si O Si O O O O Si O O Si O O Si Si O O Si Si O Si Si O O O O Hf O O O O O O O O O Hf Hf O Hf Hf O O Hf O Hf O O O Hf O Hf Hf O O O O O O Hf Hf O O O Hf Hf O O Hf O Hf O O Hf O O O Hf O O O O Hf Hf O Hf O O O Hf O O O O Hf Hf O O Sm La Sm O O O La La La O O O O O La O La O", "tags": "10001001100001100100101100100110101011111001100111110011100001001111001122121112221222121112211211212121222122111212121122221221111222112111212111111111111111111111", "positions_angstrom": [[5.826, 8.057, 10.092], [10.329, 9.98, 5.705], [3.38, 1.358, 6.408], [6.757, 5.049, 8.602], [0.936, 9.344, 10.086], [6.169, 8.656, 5.905], [4.841, 9.188, 8.087], [1.0, 9.649, 11.68], [8.184, 6.013, 16.694], [3.032, 5.545, 5.48], [8.821, 7.913, 5.781], [7.364, 7.682, 6.449], [7.902, 3.769, 6.633], [7.221, 9.948, 11.541], [2.567, 3.013, 10.231], [0.332, 0.782, 6.524], [10.494, 8.426, 7.814], [3.746, 2.3, 9.466], [10.331, 9.633, 8.903], [9.469, 2.91, 8.629], [8.826, 4.245, 10.692], [4.723, 3.605, 9.23], [5.116, 5.719, 10.667], [6.454, 3.671, 11.125], [10.488, 4.592, 6.925], [1.016, 7.548, 5.515], [10.142, 3.54, 10.013], [3.54, 8.05, 6.143], [9.413, 3.357, 7.069], [5.053, 7.26, 11.253], [3.112, 4.601, 13.044], [0.295, 0.471, 8.127], [2.199, 2.927, 14.766], [10.304, 8.426, 6.183], [3.518, 7.409, 11.613], [1.853, 0.997, 6.088], [7.758, 0.157, 10.209], [7.186, 9.539, 14.029], [3.85, 0.737, 11.952], [7.888, 4.276, 14.854], [3.542, 3.31, 13.896], [9.912, 2.078, 6.201], [6.963, 6.157, 6.145], [5.944, 7.746, 12.548], [0.693, 4.751, 9.398], [3.625, 4.202, 6.246], [1.872, 6.428, 7.646], [10.236, -0.029, 12.285], [6.276, 8.81, 8.775], [8.222, 2.498, 12.798], [5.875, 4.506, 9.872], [7.956, 1.718, 10.354], [3.558, 1.579, 8.015], [3.666, 2.724, 5.557], [0.24, 2.764, 11.259], [7.928, 3.032, 11.334], [2.42, -0.031, 11.976], [4.324, 0.111, 5.941], [2.386, 6.914, 6.162], [5.187, 4.408, 6.614], [7.48, 7.823, 8.048], [6.316, 9.34, 12.731], [4.714, 9.126, 6.486], [2.556, 3.998, 7.47], [6.764, 10.334, 8.984], [8.976, 5.327, 15.42], [5.059, 9.366, 16.718], [4.371, 1.139, 10.478], [6.7, 4.818, 6.991], [1.29, 4.928, 7.882], [9.42, 6.571, 14.459], [9.002, 9.761, 9.735], [6.786, 5.036, 24.252], [1.536, 7.79, 22.491], [2.056, 0.619, 16.546], [1.527, 5.063, 22.3], [3.149, 0.918, 19.957], [10.277, 3.937, 20.602], [0.414, 1.257, 20.003], [5.039, 7.792, 22.479], [5.038, -0.183, 22.294], [6.786, -0.214, 24.247], [8.619, 3.843, 18.59], [3.283, 5.038, 24.246], [10.288, 8.91, 22.789], [8.534, 1.073, 23.884], [5.501, 1.379, 19.327], [8.534, 6.322, 23.881], [1.454, -0.398, 20.056], [3.218, 9.009, 20.679], [0.582, 2.07, 16.929], [5.036, 1.075, 23.878], [5.034, 2.541, 22.489], [6.991, 2.578, 18.644], [1.478, 9.957, 18.021], [10.285, 7.475, 24.316], [4.564, 9.152, 18.271], [8.454, 8.231, 20.057], [6.783, 7.478, 24.303], [5.289, 5.305, 20.207], [5.035, 6.327, 23.873], [9.644, 9.174, 15.878], [6.783, 2.227, 24.313], [6.846, 3.768, 20.61], [1.531, 2.538, 22.488], [10.282, 5.033, 24.252], [8.541, 7.787, 22.491], [8.434, -0.074, 16.839], [10.281, 3.657, 22.781], [10.282, 2.225, 24.309], [6.67, 9.132, 20.602], [1.423, 0.083, 14.755], [8.556, 5.009, 20.206], [3.282, 3.658, 22.781], [8.79, 1.142, 15.24], [3.289, 7.477, 24.302], [4.858, -0.449, 20.11], [10.289, -0.215, 24.26], [1.759, 3.893, 16.545], [9.64, 6.564, 19.628], [3.283, 2.226, 24.308], [3.288, 8.91, 22.778], [8.541, -0.189, 22.303], [5.036, 5.062, 22.296], [4.897, 3.587, 14.717], [1.534, 1.074, 23.88], [3.29, -0.214, 24.245], [8.584, 1.289, 18.347], [5.333, 4.036, 18.579], [8.61, 8.895, 18.269], [10.3, 2.58, 18.798], [6.785, 3.659, 22.783], [8.532, 2.534, 22.489], [1.532, 6.324, 23.88], [10.284, 8.98, 20.646], [4.892, 7.816, 16.16], [8.533, 5.062, 22.3], [3.753, 2.582, 19.098], [3.474, 3.968, 20.586], [3.974, 6.379, 19.274], [1.531, -0.185, 22.3], [1.516, 3.843, 18.581], [6.792, 8.91, 22.778], [3.242, 7.157, 17.474], [7.01, 6.429, 20.083], [3.873, 1.998, 12.952], [9.383, 8.685, 13.796], [10.266, 7.393, 17.167], [1.626, 5.532, 20.078], [3.231, 5.292, 16.704], [6.474, -0.346, 16.623], [1.002, 8.33, 12.633], [2.559, 5.174, 11.07], [2.853, 8.666, 14.149], [6.772, 1.963, 14.578], [1.994, 7.728, 15.954], [1.586, 7.132, 18.544], [4.877, 10.161, 12.694], [10.476, 4.767, 16.009], [3.897, -0.28, 15.931], [10.484, 1.85, 13.632], [6.617, 2.725, 16.761], [5.995, 5.006, 16.305], [3.168, 2.278, 17.228]]}, "notes_on_the_results": {"known_limit": "Where our DFT code holds a lanthanide's 4f shell in the core, it uses pslibrary's PAW files with an added f projector. That projector was set by agreement with VASP, so a repeat in VASP isn't wholly independent. "}, "run_times": ["melt and quench of 2 cells with the learned potential PET-MAD, 64 runs (164 atoms): 2,258 to 6,462 s each on 4 vCPUs (AMD EPYC, Intel Xeon).", "r²SCAN relaxation in our DFT code, 128 runs (164 atoms): 135 to 974 s each on 16 vCPUs (AMD EPYC, Intel Xeon).", "HSE06 single point in our DFT code, 4 runs (164 atoms): 419 to 680 s each on 16 vCPUs (AMD EPYC, Intel Xeon)."]}